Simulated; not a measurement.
{"formula": "NaYbSe2", "space_group": "P6_3/mmc", "property": "magnetic ground state among collinear orders", "method": {"name": "r²SCAN+rVV10", "program": "dft", "known_error": "On compounds of Ce, Yb and the actinides in our tests, it told rightly whether a magnet has a net moment or is an antiferromagnet in 29 of 41, and gave moments to 30 of 43 that have no magnetic order. Its competing phases and elements may have used any of our builds. Put on one zero, their energies agreed within 0.13 meV per atom in nine of ten, but about one magnetic run in fifty ended in another state."}, "notes": ["The moments are spins alone, and a site's is that within a sphere whose radius is about 0.4 of its atom's shortest bond.", "The values with spin–orbit coupling rest on a further run, with no atom moved and the spins started along c. All the others leave it out.", "r²SCAN binds trivalent Yb too weakly, by about 0.6 eV for each Yb atom beyond its usual error, and divalent YbCl₂ by 0.4, in our tests against measurement. It also puts Yb's filled 4f levels too high, which narrows the gap of a compound of divalent Yb or closes it.", "r²SCAN+rVV10 can give a metal moments that are too large, or that the real one lacks, and can choose the wrong order."], "caution": "Some of these results are doubtful; see the notes after them.", "structure": {"cell": {"a": 4.09, "c": 13.778}, "sites": [["Na", "2c", "1/3", "2/3", 0.25], ["Yb", "2a", 0, 0, 0], ["Se", "4f", "1/3", "2/3", 0.6128]], "relaxed_in": "r²SCAN+rVV10", "starting_structure": "a guess, made by putting other elements into another crystal's structure, and relaxing or resizing it with learned potentials"}, "values": {"magnetic_order": "antiferromagnetic", "kind_of_order_is_decided_in_this_method": true, "net_moment_μB_per_formula_unit": 0.0, "site_moments_μB": {"Yb": [0.67, -0.67]}, "with_spin_orbit": {"sizes_of_spin_moments_μB": {"Yb": 0.59}}, "without_it_on_the_same_k_points": {"sizes_of_spin_moments_μB": {"Yb": 0.67}}, "list_of_orders": [{"order": "the ground state's order (spins opposed in 2/3 of the Yb–Yb pairs at 4.08 Å, all at 6.93 Å and 2/3 at 7.07 Å)", "energy_meV_per_magnetic_atom": -16.1}, {"order": "spins opposed in 2/3 of the Yb–Yb pairs at 4.08 Å, all at 6.93 Å and 1/3 at 7.07 Å", "energy_meV_per_magnetic_atom": -16.1}, {"order": "spins opposed in 2/3 of the Yb–Yb pairs at 4.08 Å, half at 6.93 Å and 2/3 at 7.07 Å", "energy_meV_per_magnetic_atom": -14.2}, {"order": "spins opposed in 2/3 of the Yb–Yb pairs at 4.08 Å, none at 6.93 Å and 1/3 at 7.07 Å", "energy_meV_per_magnetic_atom": -11.1}, {"order": "parallel spins", "energy_meV_per_magnetic_atom": 0}]}, "measured": ["Measured on NaYbSe2 (R-3m): saturation moment per atom 0.1225 μB (single crystal, in a saturating field, along c, 0.47 K, pulsed-field magnetization).", "Measured on NaYbSe2 (R-3m): saturation moment per atom 0.375 μB (single crystal, in a saturating field, in the basal plane, 0.47 K, high-field magnetization)."], "ground_state": {"method": "r²SCAN+rVV10", "program": "dft", "energy_above_hull_meV_per_atom": 32}, "notes_on_the_results": {"notes": ["By their coarse meshes of k-points, the list's energies can be several meV off.", "Another structure of this formula, a measured one (COD 8100306) in space group R-3m, lies 21 meV per atom below the crystal.", "Spins are opposed in 2/3 of the Yb–Yb pairs at 4.09 Å. The spins form alternating (102) layers, 3.2 Å apart.", "This is the lowest state found from 13 collinear starts. The list's distances and energies, per Yb, are from rougher runs with fewer k-points, on the structure relaxed from parallel spins. With the two compared states relaxed and with the full k-points, this state lies 18.2 meV per Yb below parallel spins. The list leaves out further states, from −11.1 up.", "With an open 4f shell on Yb, the crystal may really have a gap: in our tests r²SCAN left none in NaYbS₂, to which HSE06 gave 2.2 eV."]}}